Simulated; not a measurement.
{"formula": "Ce2BeSiC", "space_group": "P2_1/m", "property": "orbital make-up of the electronic states", "method": {"name": "r²SCAN, with Löwdin's projections of the states", "program": "our DFT code", "known_error": "In our tests on 61 crystals, our DFT code and VASP agreed within 0.05 eV on a centre and 1 point on a share nine times in ten, but another choice of orbitals often changes a share by 10 to 60% of itself, and typically moves a centre by 0.1 eV, or by 0.3 for an early metal's d and 0.7 for a metal's p."}, "notes": ["Our DFT code projects the states on free atoms' orbitals, made orthogonal by Löwdin's method, and our own script averages over energy, so counts and shares are approximate.", "A shell's centre is the mean energy of the middle 80% of its filled states, over all its element's atoms, and its marks are the means around their 10% and 90% points. Its count includes its share of the bonds, so a formally empty shell has one too.", "Energies are from the Fermi level, and states are counted down to −12 eV, or −17 for Ce 5d, Si 3p and C 2p. A shell may have gaps between its marks, so its centre is a mean and needn't be a level. Weight in a distant band can pull a mark far out, and the centre too.", "Densities of states are of both spins, and are converged to about 5%, except beside narrow peaks and in dips. Those at the Fermi level are averaged over about 0.1 eV, so beside a steep edge they take in its tail.", "The rest of the states lies in shells that aren't named, such as most elements' outer s, or in no orbital, as between the atoms. Most metals' empty p shells aren't projected on, so their neighbours' counts and shares take in part of that weight.", "The d shell of Ce is wide enough to take in part of the neighbours' states, so its weight in the filled states and at the Fermi level can be too high.", "These states are calculated without spin–orbit coupling, which would split Ce 4f.", "The remaining notes are on the crystal's structure and ground state.", "r²SCAN leaves the 4f electron of trivalent Ce at the Fermi level, which can make an insulator a metal. A partly filled 4f shell has several states in r²SCAN, and a calculation can end in one that is up to 0.1 eV per atom above the lowest.", "r²SCAN can give a metal moments that are too large, or that the real one lacks, and can choose the wrong order."], "structure": {"cell": {"a": 6.46, "b": 3.865, "c": 8.179, "beta": 107.89}, "sites": [["Ce", "2e", 0.2013, 0.25, 0.3908], ["Ce", "2e", 0.2199, 0.25, 0.9643], ["Be", "2e", 0.5491, 0.25, 0.7546], ["Si", "2e", 0.6524, 0.25, 0.2953], ["C", "2e", 0.8288, 0.25, 0.8321]], "relaxed_in": "r²SCAN", "starting_structure": "a calculated one from the Alexandria database"}, "values": {"filled_shells": {"Ce 5d": {"electrons_per_atom": 2.1, "centre_eV": null, "lower_mark_eV": null, "upper_mark_eV": -0.5}, "Ce 4f": {"electrons_per_atom": 1.0, "centre_eV": -0.49, "lower_mark_eV": -2.0, "upper_mark_eV": 0.0}, "Si 3p": {"electrons_per_atom": 2.9, "centre_eV": -1.83, "lower_mark_eV": -3.7, "upper_mark_eV": -0.8}, "C 2p": {"electrons_per_atom": 3.1, "centre_eV": -2.06, "lower_mark_eV": -3.4, "upper_mark_eV": -1.0}}, "states_at_the_fermi_level_per_eV_per_atom": 1.08, "mean_states_per_eV_per_atom_in_ranges_from_the_fermi_level": {"−1.5 to 0 eV": 0.8, "−0.3 to 0 eV": 0.96, "0 to 0.3 eV": 0.84, "0 to 1.5 eV": 2.84}, "shares_at_the_fermi_level_percent": {"Ce 4f": 75, "Ce 5d": 18, "Si 3p": 2, "C 2p": 2, "the rest": 4}, "states_at_the_fermi_level_per_eV_per_atom_of_its_element": {"Ce 5d": 0.47, "Ce 4f": 2.01, "Si 3p": 0.11, "C 2p": 0.084}}, "ground_state": {"method": "r²SCAN", "program": "our DFT code", "energy_above_hull_meV_per_atom": 0, "magnetic_order": "ferromagnetic"}, "notes_on_the_results": {"notes": ["Part of Ce 5d lies far down, among the s bands, which pull its lower mark down to −7.4 eV, and can pull its centre too, which comes out at −2.32 eV, so neither is given as a value.", "Within 1.5 eV of the Fermi level the density of states, per eV and atom and averaged over about 0.1 eV, is highest (4.68) at +1.20 eV. Within 1.5 eV of the Fermi level it is lowest (0.37) at −0.55 eV."]}, "run_times": {"this_property": ["Our DFT code, r²SCAN single point with density of states (10 atoms, 270 k-points, 1,683-point k-mesh for the density of states, spin-polarised): 2.5 min on 16 vCPUs (Intel Xeon)."]}}